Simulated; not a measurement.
{"material": "amorphous Ge₃₉Se₅₃S₈", "family": "infrared chalcogenide glasses", "design": {"base": "Se", "second": "Ge", "second_percent": 39, "third": "S", "third_percent": 8, "fourth": null, "fourth_percent": 0}, "nominal_atomic_percent": {"Ge": 39.0, "S": 8.0, "Se": 53.0}, "method": "One cell of this glass, which learned potentials quenched from the melt and DFT then relaxed. One cell's values scatter about the glass's. The melts were cooled under a load, which was chosen to bring six trial glasses near their measured densities. So fast a quench leaves more disorder than a real glass has, and the composition may really crystallise or unmix. VASP then calculated the cells in r²SCAN+rVV10 at one k-point, without spin. A learned potential proposes how the ions follow a strain or a field, and directions in which it slides are pinned. That can leave one cell's modulus a fifth too high. The moduli are Voigt's averages, an upper bound. Neighbours are counted within 0.4 Å of the sum of their covalent radii but not across four-membered rings, and their means are over the atoms. The mean bond length averages each kind of bond's median. The formation energy is from the elements' crystals and molecules, with no correction. The electrons' responses are plain r²SCAN's. The spectrum is of independent electrons on a finer mesh, with the empty bands raised by HSE06's shift. Tauc's line is fitted where α is 100,000 to 400,000 per cm. The index is at 1550 nm, from that spectrum alone. The index leaves out the defects' absorption, below the Tauc gap or under 0.25 eV in r²SCAN. A nearly gapless cell's index can be a fifth from the others'.", "check_against_measurements": {"summary": "Against measurements on chalcogenide films and glasses, this method's mean error, and its root-mean-square error in a change, were: density 3% low and 4% (32 cases, and 1 with no value); Young's modulus 14% low and 20% (32 cases); index 7% high and 11% (18 cases); dielectric constant κ 4% high and 24% (8 cases, and 2 with no value); Tauc gap 22% low and 29% (27 cases). Over amorphous materials of all sorts, they were 1% high and 2% for 50 bond lengths, and 1% high and 13% for 53 coordination numbers. Between like materials the Tauc gap did no better than predicting no change. There were too few cases to judge dielectric constant κ. No formation energy or thermal conductivity was compared.", "properties": {"density": {"bar": "met", "least_change_taken_as_resolved": "10%"}, "Young's modulus": {"bar": "missed, with an error in a change of 20%, against a bar of 13% and 44% for predicting no change", "least_change_taken_as_resolved": "22%"}, "refractive index": {"bar": "missed, with an error in a change of 11%, against a bar of 3.5% and 22% for predicting no change", "least_change_taken_as_resolved": "13%"}, "mean bond length": {"bar": "missed, with an error in a change of 2.7% among films, against a bar of 2% and 22% for predicting no change", "least_change_taken_as_resolved": "4%"}, "mean coordination number": {"bar": "missed, with an error in a change of 13% (15% among films), against a bar of 10% and 69% for predicting no change", "least_change_taken_as_resolved": "17%"}}, "failed": {"Tauc gap, between like materials": "an error in a change of 29%, against a bar of 9% and 24% for predicting no change"}}, "atoms_in_the_cell": {"Ge": 39, "S": 8, "Se": 53}, "density_g_per_cm3": 4.052, "youngs_modulus_gpa": 17.16, "mean_coordination": 2.78, "mean_bond_length_angstrom": 2.381, "formation_energy_ev_per_atom": -0.195, "bulk_modulus_gpa": 12.905, "shear_modulus_gpa": 6.711, "failures": [], "structure_from_the_learned_potential": {"cubic_cell_side_angstrom": 14.235, "positions_angstrom": {"Ge": [[3.514, 5.371, 4.17], [10.375, 5.404, 2.347], [5.868, 2.718, 9.865], [9.496, 13.629, 11.093], [7.551, 0.202, 4.546], [11.425, 0.519, 12.205], [7.864, 2.456, 11.413], [2.736, 10.838, 6.863], [13.525, 0.215, 0.942], [11.489, 6.052, 9.458], [8.857, 8.092, 0.305], [0.991, 0.183, 3.998], [6.065, 13.332, 9.742], [4.375, 6.76, 7.12], [8.076, 3.058, 3.712], [3.758, 8.843, 9.685], [4.546, 13.082, 4.454], [4.484, 3.167, 13.426], [7.768, 12.488, 3.055], [10.082, 11.58, 8.966], [12.316, 7.78, 0.655], [2.735, 1.0, 11.293], [5.264, 8.639, 13.319], [3.374, 4.347, 11.552], [11.121, 12.87, 2.806], [1.115, 9.015, 1.702], [2.268, 1.785, 1.48], [11.707, 3.36, 11.038], [11.406, 8.641, 7.738], [5.231, 9.969, 1.966], [6.638, 5.758, 12.356], [0.943, 5.872, 13.745], [9.446, 10.566, 5.617], [1.815, 8.351, 4.544], [0.171, 5.791, 2.826], [13.023, 11.41, 5.204], [6.374, 4.555, 6.68], [2.61, 11.982, 10.274], [13.058, 3.558, 2.401]], "S": [[2.866, 7.027, 8.701], [11.691, 5.643, 0.504], [6.371, 1.675, 3.314], [10.746, 8.762, 5.582], [12.008, 0.697, 2.555], [4.06, 4.557, 6.503], [4.695, 4.599, 9.781], [14.036, 13.559, 5.6]], "Se": [[3.163, 11.197, 4.543], [3.611, 3.898, 1.205], [1.146, 5.971, 5.074], [7.162, 9.892, 0.06], [9.864, 13.928, 8.757], [12.244, 10.791, 8.383], [12.931, 6.844, 7.735], [7.048, 2.604, 7.735], [3.268, 0.786, 4.558], [8.913, 6.651, 12.708], [7.783, 10.285, 3.973], [0.199, 2.139, 14.229], [14.176, 8.235, 13.516], [6.854, 3.358, 13.53], [9.946, 7.869, 9.451], [10.794, 9.455, 0.055], [8.343, 10.577, 7.706], [1.183, 13.46, 11.448], [7.356, 5.113, 4.611], [2.182, 6.76, 1.634], [2.572, 6.492, 12.023], [9.34, 1.622, 5.142], [0.807, 2.582, 3.729], [10.765, 2.624, 13.111], [4.0, 0.842, 13.288], [1.829, 9.779, 10.658], [5.742, 8.444, 10.97], [12.399, 13.076, 13.588], [12.592, 11.122, 2.675], [5.516, 6.612, 0.192], [6.175, 13.34, 6.165], [1.072, 13.2, 1.939], [6.652, 6.688, 7.73], [5.504, 12.618, 2.167], [4.262, 7.744, 4.935], [13.181, 7.953, 2.91], [1.522, 2.99, 10.968], [4.727, 12.03, 11.288], [4.246, 0.906, 9.349], [12.848, 1.354, 10.484], [0.988, 9.307, 6.657], [9.147, 3.484, 1.677], [9.268, 12.792, 1.289], [10.267, 4.026, 9.264], [2.105, 12.752, 8.064], [8.923, 7.287, 2.56], [4.752, 10.028, 7.86], [11.62, 4.845, 4.239], [12.908, 5.387, 11.266], [10.575, 12.69, 5.259], [7.325, 0.032, 11.897], [9.569, 11.266, 11.252], [3.619, 10.047, 0.041]]}}, "structure_relaxed_by_dft": {"cubic_cell_side_angstrom": 14.392, "positions_angstrom": {"Ge": [[3.009, 5.555, 3.824], [10.452, 5.572, 2.432], [5.988, 2.905, 10.074], [9.635, 13.821, 11.234], [7.599, 0.104, 4.536], [11.598, 0.515, 12.293], [7.956, 2.615, 11.643], [2.79, 10.91, 6.871], [13.763, 0.132, 0.683], [11.623, 6.167, 9.722], [9.075, 8.25, 0.343], [0.929, 0.142, 3.868], [6.27, 13.673, 9.698], [4.287, 6.587, 7.139], [8.211, 2.997, 3.793], [3.855, 8.887, 9.653], [4.543, 13.107, 4.443], [4.566, 3.272, 13.571], [7.861, 12.505, 3.119], [10.085, 11.621, 9.175], [12.534, 7.981, 0.778], [2.902, 1.085, 11.289], [5.442, 8.685, 13.282], [3.437, 4.501, 11.755], [11.122, 13.359, 3.104], [1.123, 9.173, 2.495], [2.521, 1.654, 1.447], [11.87, 3.42, 11.201], [11.392, 8.698, 7.914], [5.39, 9.977, 1.792], [7.024, 5.773, 12.413], [1.1, 6.012, 14.362], [9.353, 10.62, 5.917], [1.574, 8.293, 4.904], [13.807, 5.688, 3.162], [12.963, 11.639, 5.227], [6.428, 4.542, 6.783], [2.832, 12.164, 10.231], [13.535, 3.152, 1.529]], "S": [[2.862, 7.066, 8.778], [11.817, 5.844, 0.653], [6.531, 1.629, 3.234], [10.636, 8.777, 5.807], [12.239, 1.156, 1.899], [4.178, 4.399, 6.632], [4.864, 4.837, 10.059], [14.026, 13.84, 5.466]], "Se": [[3.147, 11.22, 4.539], [3.62, 3.9, 1.222], [0.895, 5.982, 5.277], [7.318, 9.939, 14.325], [9.999, 13.973, 8.877], [12.238, 10.821, 8.6], [13.016, 6.981, 7.969], [7.279, 2.748, 8.005], [3.227, 0.652, 4.497], [9.204, 6.804, 12.914], [7.654, 10.397, 4.273], [0.53, 1.953, 14.07], [14.383, 8.238, 13.793], [6.948, 3.422, 13.788], [9.983, 7.905, 9.667], [10.984, 9.656, 0.208], [8.29, 10.552, 8.067], [1.38, 13.666, 11.379], [7.521, 5.042, 4.742], [2.476, 7.157, 1.878], [2.45, 6.549, 12.294], [9.362, 1.5, 5.264], [0.87, 2.532, 3.347], [10.989, 2.61, 13.283], [4.211, 0.921, 13.263], [2.017, 9.973, 10.682], [5.87, 8.507, 10.918], [12.6, 13.137, 13.537], [12.505, 11.393, 2.848], [5.63, 6.589, 14.299], [6.112, 13.545, 6.176], [1.01, 13.245, 1.852], [6.587, 6.777, 7.652], [5.563, 12.678, 2.22], [4.009, 7.699, 5.012], [13.239, 8.178, 3.093], [1.687, 3.078, 10.979], [4.966, 12.236, 11.188], [4.406, 1.091, 9.375], [12.982, 1.418, 10.568], [0.94, 9.472, 6.92], [9.38, 3.535, 1.813], [9.285, 12.696, 1.343], [10.391, 4.147, 9.486], [2.324, 12.909, 8.006], [8.914, 7.399, 2.567], [4.815, 10.06, 7.812], [11.675, 5.204, 4.395], [13.071, 5.44, 11.49], [10.452, 12.682, 5.689], [7.451, 0.148, 11.951], [9.627, 11.458, 11.5], [3.879, 10.173, 14.207]]}}, "run_times": ["melt and quench on a learned NEP in LAMMPS, and an anneal on PET-MAD-S 1.6, 6 runs (100 atoms): 791 to 1,553 s each on 4 vCPUs (AMD EPYC).", "r²SCAN+rVV10 relaxation in VASP, 6 runs (100 atoms): 413 to 3,559 s each on 16 vCPUs (AMD EPYC).", "r²SCAN response to a field in VASP, 4 runs (100 atoms): 1,099 to 2,267 s each on 16 vCPUs (AMD EPYC, Intel Xeon).", "r²SCAN+rVV10 force constants in VASP, 4 runs (100 atoms): 463 to 711 s each on 16 vCPUs (AMD EPYC).", "r²SCAN+rVV10 elastic constants in VASP, 6 runs (100 atoms): 854 to 1,488 s each on 16 vCPUs (AMD EPYC, Intel Xeon).", "HSE06 levels in VASP, 4 runs (100 atoms): 123 to 254 s each on 16 vCPUs (AMD EPYC).", "r²SCAN optical spectrum in VASP, 4 runs (100 atoms): 402 to 1,137 s each on 16 vCPUs (AMD EPYC, Intel Xeon)."]}